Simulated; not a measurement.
{"formula": "Mg5WIr6", "space_group": "Immm", "property": "optical response and colour of a metal", "method": {"name": "r²SCAN", "program": "dft", "known_error": "In our tests on 21 metals, its reflectance near 633 nm missed the measured one by 4 percentage points in the median, but by 19 to 28 in copper, TiN and AuAl₂, and in an earlier test by 38 in VN."}, "notes": ["The spectrum is that of independent particles, without local fields or spin–orbit coupling. The free electrons' damping isn't calculated, but taken as 0.1 eV. The transitions between bands are smeared by 0.1 eV, and their lifetimes, which would smooth peaks and dips, are left out.", "A reflectance is a flat surface's at normal incidence, and the colour is that of its mirror reflection in daylight. They and ε are means over polarisations. The film is free-standing and has that mean ε, and the sunlight is AM1.5G. The sphere is far smaller than the wavelength, and a value for a range is a mean over photon energy.", "The lowest plasmon is taken as the first energy at which ε₁ rises through zero with an ε₂ under 2, or under 5 if that zero is sharp. The strongest peak of energy loss can lie far higher. Over 8 eV ε₁ often grazes zero, so the plasmon can be many eV wide, and another zero could have counted. Its energy hasn't been tested against measurement."], "values": {"unscreened_plasma_energy_of_free_electrons_eV": 4.91, "least_unscreened_plasma_energy_over_polarisations_eV": 4.36, "polarisation_of_plasmon_and_onset": "along a", "lowest_plasmon_eV": 18.81, "interband_onset_eV": null, "reflectance_percent": {"450 nm": 53, "550 nm": 54, "633 nm": 53, "650 nm": 53}, "permittivity_at_633_nm": {"ε1": 3.1, "ε2": 22}, "interband_ε2": {"0.5 eV": 34, "0.75 eV": 23, "1 eV": 25, "1.25 eV": 29, "1.5 eV": 25, "2 eV": 21, "3 eV": 18, "5 eV": 9.1}, "colour_CIELAB": {"L*": 78, "a*": -1, "b*": 0, "C*": 2}, "sunlight_absorbed_by_an_opaque_piece_percent": 42, "daylight_through_a_10_nm_film_percent": 20, "width_of_hyperbolic_range_eV": 0.0, "absorption_of_a_small_sphere_in_water_um2_per_um3": {"400 to 700 nm": 12, "700 to 1350 nm": 5.3}, "mean_interband_ε2_from_800_to_2500_nm": 26}, "structure": {"cell": {"a": 4.379, "b": 6.197, "c": 13.072}, "sites": [["Mg", "2a", 0, 0, 0], ["Mg", "4i", 0, 0, 0.3288], ["Mg", "4j", 0.5, 0, 0.1666], ["W", "2d", 0.5, 0, 0.5], ["Ir", "4h", 0, 0.2405, 0.5], ["Ir", "8l", 0, 0.2553, 0.1623]], "relaxed_in": "r²SCAN", "starting_structure": "a guess, made by putting other elements into another crystal's structure, and relaxing or resizing it with learned potentials"}, "ground_state": {"method": "r²SCAN", "program": "dft", "energy_above_hull_meV_per_atom": 0, "magnetic_order": "none"}, "notes_on_the_results": {"notes": ["The free electrons' plasma energy is 4.91 eV (5.2 along a, 5.1 along b and 4.4 along c). The plasmon is given for light polarised along a, where the crystal conducts best. That polarisation's ε₁ first rises through zero at 1.03 eV, but with an ε₂ of 27 that is too damped to count as a plasmon. The lowest zero that is sharp, or has little loss, is the plasmon at 18.81 eV.", "For light polarised along a, the ε₂ of the transitions between bands is already over 1 at 0.3 eV, the lowest energy that is looked at, so no onset is given. A clear window, in which it stays under 1 just above the plasmon, is looked for only where the plasmon lies under 5 eV.", "At 633 nm, depending on the polarisation, it reflects 54% along a, 50% along b and 55% along c, a contrast of 6 points by the unrounded values.", "The absorption of a small sphere of it in water has no strong, clear peak between 0.5 and 5 eV, but rises to 54 μm² per μm³ by 5 eV. The sphere's plasmon needs ε₁ near −3.5 and a small ε₂.", "From 2.30 eV to 3.08 eV, ε₁ is negative for one polarisation and positive for another, and that is the widest of several such stretches. But to count as hyperbolic it has to be larger in size than ε₂ in both, and no such range is 0.05 eV wide. Within that stretch it comes nearest at 2.43 eV, where ε is −1.5 + 20i along a, 2.0 + 26i along b and 0.94 + 21i along c."]}, "run_times": {"this_property": ["r²SCAN single point with independent-particle optics (12 atoms, 320 k-points, 160-point k-mesh for the optics, 174 bands, k·p interpolation between the k-points): 1.9 min on 4 vCPUs (AMD EPYC)."]}}